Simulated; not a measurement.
{"formula": "Sr5PbTe6", "space_group": "C2/m", "property": "refractive index and optical absorption", "method": {"name": "r²SCAN+rVV10 by independent particles, moved to HSE06's gap, without excitons, local fields, phonons or spin–orbit coupling", "program": "dft", "known_error": "In our tests on 54 crystals with direct gaps over 1.2 eV, it missed the refractive index measured below the gap by 3% on average, while Abbe numbers were about a quarter too high, and absorption near the edge was often only half the measured."}, "notes": ["If p, d or f levels of Pb and Te form a band edge, spin–orbit coupling mixes them, which can brighten a weak or forbidden transition, though not one that parity forbids.", "The onsets share the error of HSE06's gap. In our tests on 56 compounds of Tl, Pb or Bi, HSE06 without spin–orbit coupling missed the measured gap by 0.5 eV on average, and was usually too wide.", "Coordinates of k are in the reciprocal axes of the conventional cell.", "The remaining notes are on the crystal's structure and ground state.", "The gap in r²SCAN+rVV10 is typically 20 to 30% too narrow, by our tests.", "With spin–orbit coupling a gap in r²SCAN+rVV10 is usually too narrow, so it needn't be nearer the real one than the gap without."], "caution": "Some of these results are doubtful; see the notes after them.", "structure": {"cell": {"a": 8.137, "b": 14.092, "c": 8.136, "beta": 109.47}, "sites": [["Sr", "2a", 0, 0, 0], ["Sr", "4g", 0, 0.3337, 0], ["Sr", "4h", 0, 0.1668, 0.5], ["Pb", "2d", 0, 0.5, 0.5], ["Te", "4i", 0.2521, 0, 0.7481], ["Te", "8j", 0.2481, 0.3347, 0.7484]], "relaxed_in": "r²SCAN+rVV10", "starting_structure": "a calculated one from the Alexandria database"}, "values": {"refractive_index_at_long_wavelengths": 2.52, "electronic_permittivity": 6.35, "refractive_index_at_589_nm": 2.75, "birefringence_at_long_wavelengths": 0.002, "birefringence_at_589_nm": 0.004, "abbe_number": 8.6, "onset_of_direct_absorption_at_1_per_μm_eV": 3.25, "onset_above_band_gap_eV": 0.52, "onset_of_direct_absorption_at_10_per_μm_eV": 3.58, "direct_absorption_at_589_nm_per_μm": 0, "efficiency_of_an_ideal_solar_cell_0.5_μm_thick_by_direct_absorption_percent": 2.1}, "ground_state": {"method": "r²SCAN+rVV10", "program": "dft", "energy_above_hull_meV_per_atom": 10, "magnetic_order": "none"}, "notes_on_the_results": {"notes": ["Every transition is moved up by 0.36 eV, which makes the least direct gap 3.11 eV, as in HSE06. The band gap in HSE06 is 2.74 eV, and without phonons nothing is absorbed between the two.", "The transition across r²SCAN+rVV10's least direct gap, at the zone-boundary point k = (0.5, 0.5, −0.5), is forbidden or nearly so: its Kane energy 2|p|²/m is under 0.01 eV. The first transition at that point whose mean Kane energy is 1 eV or more lies 0.39 eV higher.", "The polarisations' onsets lie close together: their spread, from where one reaches 1 per μm to where all do, is 0.03 eV.", "Up to 10 eV, the mean ε₂, smoothed by 0.1 eV, has a peak of 18 at 4.3 eV.", "Sunlight (AM1.5G) offers 3.7 mA/cm² above the band gap of 2.74 eV, of which a film 500 nm thick on a mirror, with no reflection at its front, absorbs 0.9 by direct transitions. With only the radiative loss of a perfect absorber with that gap, a film's efficiency would be 2.1%. With so indirect a gap a real film also absorbs with a phonon's help, as silicon does, and could be far more efficient.", "Spin–orbit coupling, which is left out, narrows the least direct gap by 0.46 eV, and may move the onsets by as much. The Abbe number would be lower, with the edge so near to blue light. A solar cell's efficiency could be far from this one."]}, "run_times": {"this_property": ["HSE06 single point with band energies (12 atoms, 3×3×3 k-mesh, bands at 6 k-points): 22 s on 16 vCPUs (AMD EPYC).", "r²SCAN+rVV10 single point with independent-particle optics (12 atoms, 36 k-points, 180 bands, k·p interpolation between the k-points): 3.1 min on 4 vCPUs (Intel Xeon).", "r²SCAN+rVV10 single point with independent-particle optics (12 atoms, 36 k-points, 1 k-point for the optics, 55 empty bands): 90 s on 4 vCPUs (Intel Xeon).", "Together these used 24 vCPU-minutes."]}}